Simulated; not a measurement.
{"formula": "Cu5AuGe2", "space_group": "I4/mmm", "property": "relaxed structure and formation energy", "method": {"name": "r²SCAN", "program": "dft", "known_error": "On alloys and other crystals with few anions or none in our tests, it missed measured formation enthalpies by 0.05 eV per atom and volumes by 1.5% on average. Its competing phases and elements may have used any of our builds. Put on one zero, their energies agreed within 0.13 meV per atom in nine of ten, but about one magnetic run in fifty ended in another state."}, "notes": ["A learned potential took the relaxation's first steps, and DFT finished it. No distortion of lower symmetry was looked for, except any that an order of spins or orbitals brings, so the crystal may be unstable against one.", "The values with spin–orbit coupling rest on a further run, with no atom moved. All the others leave it out.", "The hull is built from a list of measured and predicted phases of these elements, in the same method. Most of those were relaxed by a learned potential and then loosely by DFT, which in a few left the potential's cell as it was.", "In our tests the cohesive energies of 22 transition metals missed by 0.4 eV per atom on average, and a compound carries its elements' errors in proportion.", "The states at the Fermi level are averaged over about 0.1 eV.", "A label such as Cu1 counts that element's sites, in the structure's order.", "The formation energy is relative to fcc Cu, fcc Au and diamond Ge.", "Our list of phases has no other structure of this formula, so none was compared."], "values": {"formation_energy_eV_per_atom": 0.088, "energy_above_hull_meV_per_atom": 109, "cohesive_energy_eV_per_atom": 3.74, "band_gap_eV": 0.0, "states_at_fermi_level_per_eV_per_atom": 0.31, "unenhanced_sommerfeld_coefficient_mJ_per_K2_per_mol_of_atoms": 0.72, "density_g_per_cm3": 10.22, "volume_Å3_per_atom": 13.4, "magnetic_order": "none", "formation_energy_with_spin_orbit_eV_per_atom": 0.083, "band_gap_with_spin_orbit_eV": 0.0, "states_at_fermi_level_with_spin_orbit_per_eV_per_atom": 0.31, "dimensions_of_bonding": 3, "is_polar": false, "nearest_neighbours_Å": {"Cu–Au": 2.66, "Cu–Cu": 2.66, "Cu–Ge": 2.66}, "neighbours": {"Cu1": "8 Cu at 2.66 Å and 4 Ge at 2.68 Å [cuboctahedron]", "Cu2": "6 Cu (2 at 2.66 and 4 at 2.68 Å), 2 Au at 2.66 Å and 4 Ge at 2.66 Å [cuboctahedron]", "Au": "8 Cu at 2.66 Å and 4 Ge at 2.68 Å [cuboctahedron]", "Ge": "10 Cu (8 at 2.66 and 2 at 2.68 Å) and 2 Au at 2.68 Å [cuboctahedron]"}, "shortest_distances_of_other_pairs_Å": {"Ge–Ge": 3.72}, "lowest_mixture_of_other_formulas": [{"formula": "Cu3Au", "space_group": "Pm-3m", "share_of_atoms": 0.5, "formation_energy_eV_per_atom": -0.041, "structure_is_from": "the Materials Project"}, {"formula": "Cu", "share_of_atoms": 0.25}, {"formula": "Ge", "share_of_atoms": 0.25}], "energy_above_that_mixture_meV_per_atom": 109}, "structure": {"cell": {"a": 5.37, "c": 7.434}, "sites": [["Cu", "2a", 0, 0, 0], ["Cu", "8f", 0.25, 0.25, 0.25], ["Au", "2b", 0, 0, 0.5], ["Ge", "4c", 0, 0.5, 0]], "relaxed_in": "r²SCAN", "before_relaxation": {"source": "a calculated one from the Alexandria database", "space_group": "I4/mmm", "cell": {"a": 5.528, "c": 7.302}, "sites": [["Cu", "2a", 0, 0, 0], ["Cu", "8f", 0.25, 0.25, 0.25], ["Au", "2b", 0, 0, 0.5], ["Ge", "4c", 0, 0.5, 0]]}}, "notes_on_the_results": {"notes": ["No lower state came from starting with parallel spins."]}, "run_times": {"relaxation_and_ground_state": ["The learned potential PET-MAD, first guess at the structure, which DFT may not use (8 atoms): 9 s on 4 vCPUs (AMD EPYC).", "r²SCAN single point, 5 runs (8 atoms): from 8 s (7×7×7 k-mesh, light settings) to 20 s (10×10×10 k-mesh) on 4 vCPUs (AMD EPYC), summing to 67 s.", "r²SCAN relaxation (8 atoms, 7×7×7 k-mesh, 6 steps): 21 s on 4 vCPUs (AMD EPYC).", "r²SCAN relaxation (8 atoms, 10×10×10 k-mesh, 5 steps): 12 s on 16 vCPUs (AMD EPYC).", "r²SCAN single point with band energies (8 atoms, 432 k-points, bands at 194 k-points): 20 s on 4 vCPUs (AMD EPYC).", "r²SCAN single point with density of states (8 atoms, 6×6×6 k-mesh, 12×12×12 k-mesh for the density of states): 16 s on 4 vCPUs (AMD EPYC).", "r²SCAN+SOC single point with density of states (8 atoms, 6×6×6 k-mesh, 12×12×12 k-mesh for the density of states): 23 s on 16 vCPUs (AMD EPYC).", "Together these used 18 vCPU-minutes."]}}